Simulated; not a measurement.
{"formula": "ScAl2", "space_group": "Fd-3m", "property": "relaxed structure and ground state", "method": {"name": "r²SCAN", "program": "ABINIT 10.8.3", "in_general": "The crystal is relaxed with density functional theory in ABINIT, a plane-wave PAW code, using r²SCAN, a meta-GGA functional, with spin. DFT starts from a learned potential's guess (PET-MAD or PET-OMat) where that lies near the starting structure, and from the starting structure too where the guess goes far. A few collinear magnetic orders are tried wherever a moment survives, and the relaxation keeps the starting symmetry unless such an order lowers it. All this is at 0 K, for perfectly ordered crystals, without zero-point energy, spin–orbit coupling, a Hubbard U or long-range dispersion forces. ABINIT's PAW files are the JTH set, which was made with PBE."}, "values": {"volume_Å3_per_atom": 18.0, "density_g_per_cm3": 3.04, "formation_energy_eV_per_atom": -0.536, "band_gap_eV": 0.0, "magnetic_order": "none"}, "structure": {"origin_choice": 2, "cell": {"a": 7.559}, "sites": [["Sc", "8a", 0.125, 0.125, 0.125], ["Al", "16d", 0.5, 0.5, 0.5]], "relaxed_in": "r²SCAN", "starting_structure": "a calculated one from the Materials Project", "before_relaxation": {"space_group": "Fd-3m", "origin_choice": 2, "cell": {"a": 7.555}, "sites": [["Sc", "8a", 0.125, 0.125, 0.125], ["Al", "16d", 0.5, 0.5, 0.5]]}}, "notes_on_the_results": {"notes": ["Relaxed ScAl₂: space group Fd-3m, 6 atoms in the primitive cell, 18.00 Å³ per atom, 3.04 g/cm³", "Neighbours: Sc has 12 Al at 3.13 Å and 4 Sc at 3.27 Å. Al has 6 Al at 2.67 Å and 6 Sc at 3.13 Å [icosahedron].", "Formation energy: −0.536 eV per atom, from hcp Sc (space group P6_3/mmc, ferromagnetic in r²SCAN, unlike the real metal; the moments lower it by about 40 meV per atom) and fcc Al (space group Fm-3m).", "Magnetism: no moments. No lower state came from starting with parallel spins.", "Band gap (r²SCAN): none, so it is a metal. The density of states at the Fermi level, averaged over about 0.1 eV, is 0.56 per eV per atom."]}, "run_times": {"this_calculation": ["ABINIT, r²SCAN single point, 4 runs (6 atoms): from 29 s (6×6×6 k-mesh, light settings) to 73 s (6×6×6 k-mesh, spin-polarised, light settings) on 16 vCPUs (Intel Xeon), summing to 3.3 min.", "The learned potential PET-OMat, finite-difference Hessian to precondition DFT's relaxation (6 atoms): 6 s on 4 vCPUs (Intel Xeon).", "ABINIT, r²SCAN relaxation (6 atoms, 6×6×6 k-mesh, 2 steps): 45 s on 16 vCPUs (Intel Xeon).", "ABINIT, r²SCAN single point with band energies (6 atoms, 432 k-points, bands at 45 k-points): 60 s on 16 vCPUs (Intel Xeon).", "Together these used 81 vCPU-minutes."]}}